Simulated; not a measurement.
{"formula": "SrMgPt2In", "space_group": "I-4m2", "property": "orbital make-up of the electronic states", "method": {"name": "r²SCAN, with Löwdin's projections of the states", "program": "our DFT code", "known_error": "In our tests on 61 crystals, our DFT code and VASP agreed within 0.05 eV on a centre and 1 point on a share nine times in ten, but another choice of orbitals often changes a share by 10 to 60% of itself, and typically moves a centre by 0.1 eV, or by 0.3 for an early metal's d and 0.7 for a metal's p."}, "notes": ["Our DFT code projects the states on free atoms' orbitals, made orthogonal by Löwdin's method, and our own script averages over energy, so counts and shares are approximate.", "A shell's centre is the mean energy of the middle 80% of its filled states, over all its element's atoms, and its marks are the means around their 10% and 90% points. Its count includes its share of the bonds, so a formally empty shell has one too.", "Energies are from the Fermi level, and states are counted down to −12 eV, or −17 for In 5s and In 5p. A shell may have gaps between its marks, so its centre is a mean and needn't be a level. Weight in a distant band can pull a mark far out, and the centre too.", "Densities of states are of both spins, and are converged to about 5%, except beside narrow peaks and in dips. Those at the Fermi level are averaged over about 0.1 eV, so beside a steep edge they take in its tail.", "The rest of the states lies in shells that aren't named, such as most elements' outer s, or in no orbital, as between the atoms. Most metals' empty p shells aren't projected on, so their neighbours' counts and shares take in part of that weight.", "The empty d shell of Sr is projected on for the shares, and not for the counts.", "The d shell of Sr is wide enough to take in part of the neighbours' states, so its weight at the Fermi level can be too high.", "These states are calculated without spin–orbit coupling, which would split In 5p and Pt 5d."], "values": {"filled_shells": {"Pt 5d": {"electrons_per_atom": 9.3, "centre_eV": -3.15, "lower_mark_eV": -4.3, "upper_mark_eV": -2.0}, "In 5s": {"electrons_per_atom": 1.5, "centre_eV": -5.94, "lower_mark_eV": -7.9, "upper_mark_eV": -1.2}, "In 5p": {"electrons_per_atom": 2.5, "centre_eV": -3.24, "lower_mark_eV": -5.6, "upper_mark_eV": -0.4}}, "states_at_the_fermi_level_per_eV_per_atom": 0.4, "mean_states_per_eV_per_atom_in_ranges_from_the_fermi_level": {"−1.5 to 0 eV": 0.34, "−0.3 to 0 eV": 0.42, "0 to 0.3 eV": 0.41, "0 to 1.5 eV": 0.48}, "shares_at_the_fermi_level_percent": {"In 5p": 29, "Pt 5d": 23, "Sr 4d": 17, "In 5s": 4, "the rest": 27}, "states_at_the_fermi_level_per_eV_per_atom_of_its_element": {"Sr 4d": 0.34, "Pt 5d": 0.23, "In 5s": 0.087, "In 5p": 0.57}}, "structure": {"cell": {"a": 4.321, "c": 11.927}, "sites": [["Sr", "2a", 0, 0, 0], ["Mg", "2c", 0, 0.5, 0.25], ["Pt", "4e", 0, 0, 0.3896], ["In", "2d", 0, 0.5, 0.75]], "relaxed_in": "r²SCAN", "starting_structure": "a calculated one from the Alexandria database"}, "ground_state": {"method": "r²SCAN", "program": "our DFT code", "energy_above_hull_meV_per_atom": 34, "magnetic_order": "none"}, "notes_on_the_results": {"notes": ["Within 1.5 eV of the Fermi level the density of states, per eV and atom and averaged over about 0.1 eV, is highest (0.54) at +0.95 eV. Within 1.5 eV of the Fermi level it is lowest (0.26) at −0.85 eV."]}, "run_times": {"this_property": ["Our DFT code, r²SCAN single point with density of states, 2 runs (5 atoms, 9×9×9 k-mesh, 16×16×16 k-mesh for the density of states): 56 to 65 s each on 4 vCPUs (AMD EPYC).", "Of these, the runs added for the analysis of the shells (methods run: r²SCAN) used 3.7 vCPU-minutes.", "Of these, the runs added for the analysis of the Fermi level (methods run: r²SCAN) used 4.3 vCPU-minutes.", "A calculation may also rest on runs that weren't added for it."]}}